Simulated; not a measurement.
{"formula": "ZrNiSn", "space_group": "F-43m", "property": "each d shell's own U and V, and the gap and moments with them", "method": {"name": "linear response for U and V in r²SCAN, starting from the crystal as relaxed in r²SCAN", "program": "dft", "settings": {"element": "Ni"}, "run_in": "r²SCAN+U", "as_run": ["The DFT code calculated U by linear response in r²SCAN, without spin and with no atom moved, and repeated that until U was self-consistent."], "by_quantity": ["band gap: r²SCAN with its own U and V; with U alone"], "in_general": "U, the repulsion within a d shell, and V, that with the ligands' p shells, come from their occupations' response to shifted levels, self-consistently in r²SCAN, on the ground state's structure and magnetic order. A U belongs to its functional and orbitals, here the 2+ ions'. Gaps missed measured ones by 0.4 eV on average in chlorides, bromides and chalcogenides, and 1 in oxides. MnF₂'s is over 3 eV too narrow. The DFT code calculates the states, their responses and each U and V. Our own scripts take means, gaps and orbitals' shares from its outputs, and the middle of any V that it gives only as a range.", "caveats": ["A U is meant for localised electrons, and where the d bands are wide, as in most alloys, it may make a gap or a moment worse. Our tests against measured gaps had only oxides, chalcogenides and halides.", "U and V are calculated, but the orbitals on which they act were chosen here partly for giving gaps nearer to some measured ones, perhaps including this crystal's."]}, "notes": ["A U is meant for localised electrons, and where the d bands are wide, as in most alloys, it may make a gap or a moment worse. Our tests against measured gaps had only oxides, chalcogenides and halides."], "values": {"mean_U_by_linear_response_in_r²SCAN_in_eV": null, "mean_V_to_the_ligands_by_linear_response_in_r²SCAN_in_eV": null, "band_gap_by_r²SCAN+U+V_in_eV": "0.46 (with U alone)", "band_gap_by_r²SCAN+U_with_its_own_U_and_no_V_in_eV": 0.46, "largest_moment_of_an_atom_by_r²SCAN+U+V_in_μB": "0 (with U alone)"}, "structure": {"cell": {"a": 6.114}, "sites": [["Zr", "4a", 0, 0, 0], ["Ni", "4c", 0.25, 0.25, 0.25], ["Sn", "4b", 0.5, 0.5, 0.5]], "relaxed_in": "r²SCAN", "starting_structure": "a calculated one from the Materials Project"}, "notes_on_the_results": {"notes": ["The DFT code calculated U by linear response in r²SCAN, without spin and with no atom moved, and repeated that until U was self-consistent.", "U: Zr 2.66 eV. The term between neighbours, V, is calculated here only for bonds to C, N, P, As, Sb, O, S, Se, Te, F, Cl, Br or I, and these atoms have none.", "With a first guess of U, every d orbital of Ni is at least 88% filled. Our scripts count that as a full shell, which gets no U.", "Occupations of the natural d orbitals, out of 1: Zr, 2.62 electrons, 0.28 × 3, 0.24 × 2 of each spin.", "Band gap: U gives 0.46 eV, and plain r²SCAN gives 0.58 eV.", "Within 0.3 eV of the k-mesh's band edges, the valence band is 81% Zr d and 18% other orbitals, and the conduction band 43% Ni d, 35% Zr d and 21% other orbitals. Here d is counted on the 2+ ions' orbitals, and the other orbitals are all the rest, such as s bands and the other cations' empty shells."]}, "run_times": {"this_calculation": ["r²SCAN+U self-consistent Hubbard parameters by DFPT with ground states and bands (3 atoms, 3×3×3 k-mesh, 2×2×2 q-mesh): 54 s on 4 vCPUs (AMD EPYC)."]}}